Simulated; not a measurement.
{"formula": "YHg", "space_group": "Pm-3m", "property": "Raman spectrum", "method": {"name": "harmonic modes at Γ, from force constants by perturbation theory in r²SCAN", "program": "The DFT code, with our own scripts for the modes and their symmetries", "known_error": "In our tests on 8 metals, half of 23 measured Raman lines were met within 2.1%, but three were 13 to 15% off."}, "notes": ["The k-points can move a metal's low modes far: in our tests a denser mesh raised one by half in one metal, and made a large imaginary one real in another.", "The values leave out spin–orbit coupling."], "values": {"lines_allowed_by_symmetry": 0, "strongest_line_cm-1": null, "strongest_line_percent_of_area": null, "strongest_line_efficiency_1e-9_per_cm_per_sr": 0, "total_efficiency_1e-9_per_cm_per_sr": 0, "lines": [], "optical_modes_by_where_symmetry_allows_them": {"infrared": "T1u"}}, "structure": {"cell": {"a": 3.705}, "sites": [["Y", "1a", 0, 0, 0], ["Hg", "1b", 0.5, 0.5, 0.5]], "relaxed_in": "r²SCAN", "starting_structure": "a measured one from the Crystallography Open Database"}, "ground_state": {"method": "r²SCAN", "program": "dft", "energy_above_hull_meV_per_atom": 0, "magnetic_order": "none"}, "notes_on_the_results": {"notes": ["There is no first-order Raman line. Weaker scattering by pairs of phonons isn't calculated.", "A separate calculation of its harmonic spectrum, by frozen waves, found no imaginary mode at its own wavevectors."]}, "run_times": {"this_property": ["r²SCAN DFPT Γ-point phonons with their ground state (2 atoms, 4,000 k-points): 18 s on 16 vCPUs (Intel Xeon)."]}}